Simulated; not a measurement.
{"formula": "Sr3HgBr8", "space_group": "R-3m", "property": "band gap", "method": {"name": "HSE06, without phonons or spin–orbit coupling, but for the values that name the coupling", "program": "dft", "known_error": "In our tests on 150 semiconductors to which it gave 1 to 4 eV, HSE06 missed the measured gap by 0.3 eV on average, and was up to about 1 eV too narrow in ionic ones."}, "notes": ["The change that spin–orbit coupling makes to the gap is from HSE06 made self-consistent with it.", "In our tests on 16 gaps under 4 eV, HSE06 with the coupling was 0.2 eV narrower than measured on average, and it can be 1 eV narrower in an ionic crystal."], "structure": {"cell": {"a": 8.881, "c": 18.215}, "sites": [["Sr", "9d", 0.5, 0, 0.5], ["Hg", "3b", 0, 0, 0.5], ["Br", "6c", 0, 0, 0.2521], ["Br", "18h", 0.1564, 0.8436, 0.5854]], "relaxed_in": "r²SCAN+rVV10", "starting_structure": "a calculated one from the Alexandria database"}, "values": {"band_gap_eV": 2.78, "gap_type": "direct", "valence_top_at": "Γ", "conduction_bottom_at": "Γ", "least_direct_gap_eV": 2.78, "band_gap_with_spin_orbit_eV": 2.7, "least_direct_gap_with_spin_orbit_eV": 2.7}, "ground_state": {"method": "r²SCAN+rVV10", "program": "dft", "energy_above_hull_meV_per_atom": 72, "band_gap_eV": 2.07, "band_gap_with_spin_orbit_eV": 2.0, "magnetic_order": "none"}, "run_times": {"this_property": ["HSE06 single point with band energies (12 atoms, 3×3×3 k-mesh, bands at 4 k-points): 27 s on 16 vCPUs (Intel Xeon).", "HSE06 single point (12 atoms, 16 k-points): 9 s on 16 vCPUs (Intel Xeon).", "HSE06+SOC single point (12 atoms, 16 k-points): 72 s on 16 vCPUs (Intel Xeon).", "Together these used 29 vCPU-minutes."]}}